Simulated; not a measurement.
{"formula": "KTl2Cu2F7", "space_group": "I4/mmm", "property": "relaxed structure and formation energy", "method": {"name": "r²SCAN+U (U = 3 eV on Cu)", "program": "our DFT code", "known_error": "On oxides, oxysalts and halides of mono- and divalent Cu in our tests, each left out of the fit of its elements' energies, it missed measured formation enthalpies by 0.02 eV per atom on average. Its competing phases and elements may have used any of our builds. Put on one zero, their energies agreed within 0.13 meV per atom in nine of ten, but about one magnetic run in fifty ended in another state."}, "notes": ["A learned potential took the relaxation's first steps, and DFT finished it. No distortion of lower symmetry was looked for, except any that an order of spins or orbitals brings, so the crystal may be unstable against one.", "The values with spin–orbit coupling rest on a further run, with no atom moved and the spins started along c. All the others leave it out. In our tests on six compounds, our DFT code and VASP differed by 0.01 eV per atom on average in the coupling's effect on the formation energy.", "The hull is built from a list of measured and predicted phases of these elements, in the same method. Most of those were relaxed by a learned potential and then loosely by DFT, which in a few left the potential's cell as it was.", "The energies of the metals with a U, and of O₂, F₂ and Cl₂, each have a shift that is fitted to measured formation enthalpies.", "A label such as F1 counts that element's sites, in the structure's order.", "The formation energy is relative to bcc K, hcp Tl, Cu's fitted energy and F₂'s fitted energy.", "Our list of phases has no other structure of this formula, so none was compared.", "Its gap is called direct or indirect in the zone of the magnetic cell, which is twice as large as the crystal's primitive cell and folds its bands.", "In our tests on five chlorides and bromides, the gap in r²SCAN with a U was up to 1.5 eV too narrow. We have tested no fluoride, whose gap may be several eV too narrow.", "r²SCAN+U can choose the wrong magnetic order, or give one to a crystal that really has none.", "Where Cu is beyond divalent, the gap and the moments can be false: r²SCAN with a U gave both to LaCuO₃, whose films are paramagnetic metals (Wang et al., arXiv:2504.07369, 2025)."], "caution": "Some of these results are doubtful; see the notes after them.", "structure": {"cell": {"a": 4.162, "c": 21.214}, "sites": [["K", "2a", 0, 0, 0], ["Tl", "4e", 0, 0, 0.1806], ["Cu", "4e", 0, 0, 0.4094], ["F", "2b", 0, 0, 0.5], ["F", "4e", 0, 0, 0.3209], ["F", "8g", 0, 0.5, 0.0892]], "relaxed_in": "r²SCAN+U (U = 3 eV on Cu)", "before_relaxation": {"source": "a calculated one from the Alexandria database", "space_group": "I4/mmm", "cell": {"a": 4.135, "c": 22.092}, "sites": [["K", "2a", 0, 0, 0], ["Tl", "4e", 0, 0, 0.1838], ["Cu", "4e", 0, 0, 0.4086], ["F", "2b", 0, 0, 0.5], ["F", "4e", 0, 0, 0.3183], ["F", "8g", 0, 0.5, 0.0903]]}}, "values": {"formation_energy_eV_per_atom": -2.121, "energy_above_hull_meV_per_atom": 15, "band_gap_eV": 1.93, "gap_is_direct": true, "least_direct_gap_eV": 1.93, "density_g_per_cm3": 6.4, "volume_Å3_per_atom": 15.31, "magnetic_order": "antiferromagnetic", "kind_of_order_is_decided_in_this_method": true, "net_moment_μB_per_formula_unit": 0.0, "formation_energy_with_spin_orbit_eV_per_atom": -2.088, "band_gap_with_spin_orbit_eV": 1.93, "dimensions_of_bonding": 3, "is_polar": false, "nearest_neighbours_Å": {"Cu–F": 1.88, "K–F": 2.81, "Tl–F": 2.84}, "neighbours": {"K": "12 F (8 at 2.81 and 4 at 2.94 Å) [KF₁₂ cuboctahedron]", "Tl": "9 F (4 at 2.84, 4 at 2.94 and 1 at 2.98 Å)", "Cu": "6 F (1 at 1.88, 1 at 1.92 and 4 at 2.08 Å) [CuF₆ octahedron, uneven bonds]", "F1": "2 Cu at 1.92 Å (180° apart) and 4 K at 2.94 Å", "F2": "1 Cu at 1.88 Å and 5 Tl (4 at 2.94 and 1 at 2.98 Å)", "F3": "2 Cu at 2.08 Å (178° apart), 2 K at 2.81 Å and 2 Tl at 2.84 Å"}, "shortest_distances_of_other_pairs_Å": {"Tl–Cu": 3.51, "K–Cu": 3.52, "K–Tl": 3.83, "Cu–Cu": 3.85}, "lowest_mixture_of_other_formulas": [{"formula": "Tl2CuF4", "space_group": "Cmce", "share_of_atoms": 0.583, "formation_energy_eV_per_atom": -1.934, "structure_is_from": "our own calculations"}, {"formula": "KCuF3", "space_group": "I4/mcm", "share_of_atoms": 0.417, "formation_energy_eV_per_atom": -2.417, "structure_is_from": "the Materials Project"}], "energy_above_that_mixture_meV_per_atom": 15}, "notes_on_the_results": {"notes": ["Through its 9 F, Tl shares faces with 4 Tl and 4 Cu, edges with 4 Tl, and corners with 4 Tl and 1 Cu. Through its 6 F, Cu shares faces with 4 Tl, and corners with 1 Tl and 5 Cu (Cu–F–Cu 178 to 180°). That count leaves out K.", "Occupations of the d shells' natural orbitals, out of 1 for each spin, with U = 3 eV on Cu: Cu, majority 1.00 × 3, 0.99 × 2 and minority 1.00 × 3, 0.99, 0.20.", "The electrons with a U may settle in several states, and this is the lowest that a search found in this cell."]}, "run_times": {"relaxation_and_ground_state": ["The learned potential PET-MAD, first guess at the structure, which DFT may not use (12 atoms): 13 s on 4 vCPUs (AMD EPYC).", "Our DFT code, r²SCAN+U single point, 12 runs: from 3 s (12 atoms, 64 k-points, light settings) to 18 s (24 atoms, 24 k-points, spin-polarised, light settings) on 4 vCPUs, summing to 2.1 min.", "Our DFT code, r²SCAN+U single point, 2 runs (24 atoms, 36 k-points, spin-polarised, light settings): 10 to 12 s each on 16 vCPUs (Intel Xeon).", "Our DFT code, r²SCAN+U search for the lowest filling of the orbitals, 2 runs (spin-polarised, light settings): 18 s (24 atoms, 15 k-points) and 44 s (12 atoms, 25 k-points) on 4 vCPUs.", "Our DFT code, r²SCAN+U relaxation, 4 runs (spin-polarised): from 10 s (12 atoms, 200 k-points, 2 steps) to 18 s (24 atoms, 100 k-points, 4 steps) on 16 vCPUs, summing to 55 s.", "Our DFT code, r²SCAN+U single point with band energies, 3 runs (24 atoms, spin-polarised): from 13 s (24 k-points, bands at 10 k-points) to 36 s (100 k-points, bands at 49 k-points) on 16 vCPUs (Intel Xeon), summing to 78 s.", "Our DFT code, r²SCAN+U+SOC single point with band energies (24 atoms, 24 k-points, bands at 10 k-points): 50 s on 16 vCPUs (Intel Xeon).", "Together these used 68 vCPU-minutes."]}}